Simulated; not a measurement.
{"formula": "Ge3N4", "space_group": "P6_3/m", "property": "lattice thermal conductivity", "of": {"temperature_K": 600}, "method": {"name": "the phonons' Boltzmann equation with three-phonon, four-phonon and isotope scattering, and wave-like tunnelling between branches, on forces from r²SCAN", "program": "The DFT code, phono3py 4.13 and FourPhonon 1.3, with our own scripts for the force constants", "known_error": "In our test of r²SCAN near 300 K on 44 crystals that are bonded in three dimensions, it lay typically 13% above single crystals' measured values and 50% above polycrystals', and one in ten was off by a factor of 2."}, "notes": ["The conductivity is a mean over directions, for the perfect lattice as it is at 0 K, whether or not that survives to this temperature.", "The force constants were fitted to the forces in 86 randomly displaced supercells, with Born charges found by perturbation theory with r²SCAN.", "The strongest bonds set the cubic forces' share, which says little of a loosely held atom.", "The carriers' medians are weighted by the heat that each mode carries, and that of the free path needn't be the product of the other two. These medians follow whichever modes still carry the heat, so more scattering can raise them.", "The carriers' speed along a direction is only its part that way, and the figures that name no direction are of the mean.", "Branches are counted from the lowest at each wavevector.", "The phonons' mesh has 735 wavevectors, and a listed mode's share of the heat is that of all its equivalent wavevectors together. The modes nearest Γ also stand for the longer waves that the mesh misses, so their shares, and those of the lowest frequencies, depend on the mesh.", "Tunnelling between branches is in the conductivity, and is left out of the shares of the heat and of the medians. Tunnelling isn't calculated again for any figure in grains, with one isotope or without four-phonon scattering.", "The grains' walls are taken to scatter every phonon.", "Wavevectors q are in the reciprocal axes of the conventional cell.", "The remaining notes are on the crystal's structure and ground state.", "The gap in r²SCAN is typically 20 to 30% too narrow, by our tests."], "values": {"conductivity_W_per_m_K": 28, "conductivity_by_axis_W_per_m_K": {"a": 18, "b": 18, "c": 48}, "isotopically_pure_conductivity_W_per_m_K": 30, "conductivity_in_100_nm_grains_W_per_m_K": 18, "lattice_thermal_diffusivity_mm2_per_s": 9.6, "isochoric_heat_capacity_MJ_per_m3_K": 2.94, "heat_carriers": {"median_free_path_nm": 36, "median_speed_km_per_s": 3.6, "median_lifetime_ps": 9.6, "percent_of_heat_capacity_that_carries_half_the_heat": 3.3}, "heat_carriers_along_the_best_direction": {"median_speed_km_per_s": 3.2, "median_lifetime_ps": 9.0, "percent_of_heat_capacity_that_carries_half_the_heat": 3.0}, "heat_carriers_along_the_worst_direction": {"median_speed_km_per_s": 2.7, "median_lifetime_ps": 13, "percent_of_heat_capacity_that_carries_half_the_heat": 0.99}, "frequency_below_which_heat_is_carried_cm-1": {"50%": 134, "90%": 289}, "percent_of_heat_by_frequency_cm-1": {"0 to 50": 12, "50 to 100": 28, "100 to 150": 16, "150 to 200": 14, "200 to 250": 11, "250 to 300": 9, "300 to 350": 4, "over 350": 5}, "percent_of_heat_by_branch": {"1": 16, "2": 21, "3": 14, "4": 3, "5": 3, "6": 4, "7 to 42": 39}, "modes_that_carry_the_most_heat": [{"branch": 3, "at": "q = (1/7, 0, 1/15)", "equivalent_wavevectors": 12, "frequency_cm-1": 76, "speed_km_per_s": 7.6, "lifetime_ps": 30, "percent_of_heat": 4.0}, {"branch": 2, "at": "q = (1/7, 0, 1/15)", "equivalent_wavevectors": 12, "frequency_cm-1": 49, "speed_km_per_s": 4.9, "lifetime_ps": 62, "percent_of_heat": 3.3}, {"branch": 3, "at": "q = (1/7, 0, 0)", "equivalent_wavevectors": 6, "frequency_cm-1": 53, "speed_km_per_s": 7.5, "lifetime_ps": 46, "percent_of_heat": 3.2}, {"branch": 1, "at": "q = (1/7, 0, 0)", "equivalent_wavevectors": 6, "frequency_cm-1": 25, "speed_km_per_s": 3.6, "lifetime_ps": 150, "percent_of_heat": 2.3}, {"branch": 3, "at": "q = (0, 0, 1/15)", "equivalent_wavevectors": 2, "frequency_cm-1": 65, "speed_km_per_s": 8.6, "lifetime_ps": 55, "percent_of_heat": 1.9}, {"branch": 1, "at": "q = (1/7, 0, 1/15)", "equivalent_wavevectors": 12, "frequency_cm-1": 37, "speed_km_per_s": 3.5, "lifetime_ps": 61, "percent_of_heat": 1.8}, {"branch": 2, "at": "q = (1/7, 0, 0)", "equivalent_wavevectors": 6, "frequency_cm-1": 25, "speed_km_per_s": 3.4, "lifetime_ps": 100, "percent_of_heat": 1.4}, {"branch": 2, "at": "q = (2/7, 0, 1/15)", "equivalent_wavevectors": 12, "frequency_cm-1": 72, "speed_km_per_s": 5.2, "lifetime_ps": 30, "percent_of_heat": 1.4}], "heat_capacity_weighted_anharmonic_linewidth_percent_of_frequency": 0.56, "cubic_forces_at_classical_thermal_displacements_percent_of_harmonic": 18, "four_phonon_percent_of_heat_carrying_phonons_scattering": 14, "tunnelling_percent_of_conductivity": 1}, "structure": {"cell": {"a": 8.044, "c": 3.08}, "sites": [["Ge", "6h", 0.1714, 0.4063, 0.25], ["N", "2c", "1/3", "2/3", 0.25], ["N", "6h", 0.3306, 0.3028, 0.25]], "relaxed_in": "r²SCAN", "starting_structure": "a calculated one from the Materials Project"}, "ground_state": {"method": "r²SCAN", "program": "dft", "energy_above_hull_meV_per_atom": 0, "magnetic_order": "none"}, "notes_on_the_results": {"notes": ["The conductivity would be 22% higher without four-phonon scattering, and 4% lower in the relaxation-time approximation.", "Our own correction for the longest sound waves, which phono3py's mesh samples poorly, gives 8% of the conductivity.", "A separate calculation of its harmonic spectrum, by frozen waves, found no imaginary mode at its own wavevectors."]}, "run_times": {"this_property": ["Drawing of randomly displaced supercells: 2 s on 4 vCPUs (AMD EPYC).", "r²SCAN single point, 58 runs: from 13 s (42 atoms, 2×2×2 k-mesh) to 31 s (70 atoms, 4 k-points) on 4 vCPUs, summing to 21 min.", "r²SCAN single point, 32 runs: from 6 s (56 atoms, 2×2×2 k-mesh) to 18 s (70 atoms, 12 k-points) on 16 vCPUs (AMD EPYC), summing to 5.1 min.", "r²SCAN DFPT permittivity and Born charges with their ground state (14 atoms, 144 k-points, 144-point k-mesh for the density and further k-points of its own for the field's response): 13 s on 16 vCPUs (AMD EPYC).", "phono3py and FourPhonon, phonon Boltzmann transport with three-phonon scattering and randomly sampled four-phonon processes, after a fit of force constants to given forces (14 atoms, 735 three-phonon q-points): 4.3 min on 16 vCPUs (AMD EPYC).", "Together these used 4.0 vCPU-hours."]}}